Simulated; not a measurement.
{"material": "amorphous SiO₂/largely crystalline HfO₂ with an oxide layer of 75% Dy and 25% Nb", "family": "dipole layers between amorphous silica and largely crystalline hafnia", "design": {"dopant": "Dy", "codopant": "Nb", "share": 25}, "added_cations_1e14_per_cm2": {"Dy": 5.44, "Nb": 1.81}, "method": "Learned potentials made this structure. NEP89 quenched the two films, and PET-MAD relaxed them, and then, with every mass set to 25 u, melted the middle of the stack at 5000 K, held it at 3200 K for 4.5 ps, cooled it to 1400 K in 9 ps and then to 100 K, and relaxed it. r²SCAN in our DFT code at 500 eV (PAW, Γ point, dipole correction) then relaxed it for up to 12 steps, towards 0.12 eV/Å. Atoms tagged 0 stayed where the potentials put them, and those tagged 2 moved as one body. The undoped stacks' and crystalline oxides' values were calculated beforehand in our DFT code, with the same PAW files. A threshold shift is the vacuum step of a blank, which is the same stack with a layer of HfO₂, less this stack's. The learned potential is poor for open 4f shells, so it melted Y in place of Dy, and only the DFT relaxation tells the two apart. There Dy is trivalent, with its 4f electrons held in the core, so their levels are left out of the gap.", "check_against_measurements": "This method missed its check: for six elements, differences between mean shifts were 0.32 V off, where 0.25 was allowed and predicting no change gives 0.44. That supports a large change's direction, and not its size. The other quantities are unchecked. Measured with Dy alone, in other stacks: about −0.25 V from a 1 nm cap, of which an unknown share reached the interface (Van Elshocht et al., Journal of Vacuum Science and Technology B 27, 209, 2009). No measured shift was compared for Nb.", "limits": "There is no silicon channel, gate metal or fixed charge, and the layer was put at the interface by hand. The potentials have no explicit long-range electrostatics. PET-MAD's energies favour large dipoles more than r²SCAN's do, so it probably exaggerates differences between layers. The slab's free faces can set its gap. The melt's height is fixed by an assumed volume for each oxide, which the added thickness mostly repeats.", "note": "This is one small glass. Its step scatters from glass to glass by 0.6 to 1.2 V, depending on the layer, so only the mean of many is a prediction. A state's shares are as our DFT code divides it among the atoms, and another division would give other shares.", "caution": "Some of these results are doubtful; see the notes after them.", "zero_of_the_shifts": "The blank only adds HfO₂ to HfO₂, which should shift nothing, yet its vacuum step lies 0.26 ± 0.05 V from that of the stack with no layer, for an unknown cause. So the zero of these shifts is unsure by about that much, and those from the blank were mostly more negative than the measured ones.", "threshold_shift_of_all_cells_V": {"mean": -0.32, "standard_error": 0.066, "cells": 128, "mean_from_the_stack_with_no_layer": -0.056}, "r2SCAN": {"vacuum_step_hafnia_less_silica_eV": -1.037, "slab_gap_eV": 3.546, "highest_filled_state_shares": {"Si": 0.0, "O": 0.94, "Hf": 0.05, "Dy": 0.01, "Nb": 0.0}, "lowest_empty_state_shares": {"Si": 0.01, "O": 0.32, "Hf": 0.06, "Dy": 0.01, "Nb": 0.61}, "threshold_shift_V": 0.185, "largest_force_left_eV_per_angstrom": 0.07, "dopants": {"Dy": {"effective_coordination_number": 5.69, "oxygen_bond_angstrom": 2.277, "share_of_its_oxygens_on_Si": 0.28, "share_of_its_oxygens_on_Hf": 0.62}, "Nb": {"effective_coordination_number": 4.85, "oxygen_bond_angstrom": 1.933, "share_of_its_oxygens_on_Si": 0.18, "share_of_its_oxygens_on_Hf": 0.55}}, "Si_O_Si_bridges": 43, "oxygens_on_one_Si": 10, "O_O_bonds": 0}, "structure_from_the_learned_potentials": {"cell_angstrom": [10.5, 10.5, 29.0], "elements": "Si O Si O O O O O O Si O O O O Si Si O Si O Si O O O O Si O Si Si O O Si O O Si Si Si O O O Si O Si O O O Si Si Si Si O O O O O O O O O O O Si Si O O Si O O Si O O O O O O O Hf Hf O O Hf O O O Hf O O Hf O Hf O O Hf O Hf O O Hf Hf O O Hf O O Hf O O O O Hf Hf Hf O O O O O Hf O Hf O O O O O O O O Hf Hf O O O Hf Hf Hf O O O O O O Hf Hf O Dy O Dy O Dy O Dy O O Dy O O O O O O O Nb O Dy O Nb", "tags": "0001010000110101000111100111100111110110010100100001100100011101111000111121211111212121212121111122121121212222111221222221121112212212122212221111111111111111111111", "positions_angstrom": [[9.522, 5.212, 6.224], [1.116, 10.161, 7.435], [8.882, 2.516, 6.217], [0.076, 7.784, 12.199], [2.77, 6.05, 5.392], [6.911, 9.737, 18.688], [8.828, 3.955, 5.44], [6.67, 3.954, 8.79], [2.35, 8.626, 5.51], [1.227, 9.735, 5.845], [10.344, 2.77, 11.897], [8.842, 5.993, 15.499], [7.623, 1.512, 5.95], [4.59, 8.224, 9.922], [9.323, 7.994, 6.164], [3.368, 4.505, 8.973], [2.025, 3.406, 5.129], [4.542, 7.228, 8.675], [2.175, 1.933, 7.18], [2.815, 0.325, 11.116], [8.587, 1.476, 10.313], [3.032, 1.605, 12.024], [0.187, 1.316, 8.927], [5.944, 7.46, 7.856], [6.15, 8.318, 6.476], [2.775, 7.589, 11.72], [9.057, 7.281, 11.853], [9.972, 8.088, 9.254], [2.742, 0.62, 9.504], [8.635, 5.38, 7.592], [1.447, 2.0, 5.723], [6.145, 1.723, 13.423], [6.028, 2.099, 10.708], [6.556, 8.137, 13.503], [8.974, 2.882, 11.066], [0.321, 2.72, 13.492], [1.71, 0.561, 5.002], [4.219, 3.142, 9.253], [5.341, 7.742, 12.48], [3.375, 7.465, 5.96], [9.518, 6.581, 5.382], [6.172, 2.776, 12.199], [7.717, 8.217, 6.056], [4.403, 5.74, 9.247], [3.365, 7.484, 7.585], [2.111, 4.739, 6.105], [1.339, 8.258, 11.316], [8.258, 4.146, 8.567], [6.875, 0.624, 7.116], [3.033, 4.495, 7.401], [9.944, 7.774, 7.67], [5.109, 3.949, 12.361], [1.528, 9.88, 11.46], [5.924, 9.937, 6.569], [8.842, 2.826, 7.815], [9.618, 9.598, 9.706], [4.935, 7.755, 5.505], [0.576, 4.932, 6.604], [10.242, 9.147, 5.476], [1.0, 7.85, 9.776], [9.232, 0.542, 9.123], [5.747, 2.668, 9.218], [5.98, 1.523, 8.109], [8.955, 7.233, 10.216], [4.223, 8.299, 11.483], [9.003, 4.103, 10.001], [8.792, 5.827, 12.434], [1.67, 0.915, 8.332], [10.326, 1.927, 5.845], [8.086, 10.448, 7.962], [1.678, 3.534, 13.595], [2.232, 4.502, 10.078], [7.95, 7.258, 17.524], [1.297, 9.972, 16.674], [1.38, 4.744, 23.994], [2.916, 2.405, 16.462], [8.385, 6.189, 22.464], [10.248, 9.199, 14.504], [2.989, 6.096, 18.298], [1.018, 10.46, 18.622], [1.34, 6.439, 20.436], [1.445, 3.622, 19.61], [6.628, 2.353, 21.988], [10.216, 7.548, 19.822], [1.373, 2.3, 23.931], [4.907, 1.31, 16.163], [3.129, 3.596, 23.57], [1.367, 1.118, 20.346], [6.63, 3.603, 23.574], [8.548, 3.859, 19.806], [4.883, 9.994, 23.99], [8.326, 0.386, 17.91], [10.127, 7.596, 21.973], [6.32, 2.783, 16.388], [7.795, 3.261, 12.195], [2.867, 1.327, 18.203], [8.374, 4.762, 14.013], [3.069, 2.486, 19.964], [6.633, 10.323, 22.177], [8.386, 10.001, 23.988], [1.37, 5.513, 17.253], [3.133, 5.067, 22.178], [1.223, 6.747, 15.864], [6.909, 2.815, 19.984], [10.13, 10.322, 22.166], [4.291, 3.812, 16.858], [3.128, 2.346, 21.982], [4.441, 8.79, 19.276], [4.883, 0.937, 22.468], [10.133, 8.85, 23.556], [1.381, 0.934, 22.455], [10.122, 2.35, 21.976], [9.656, 3.404, 14.375], [6.761, 4.337, 15.124], [6.641, 1.845, 18.255], [8.381, 2.308, 23.94], [4.883, 6.185, 22.467], [9.768, 9.355, 18.754], [3.134, 8.848, 23.56], [6.643, 7.601, 21.981], [3.136, 7.594, 21.978], [3.135, 10.319, 22.17], [4.877, 4.746, 23.998], [4.816, 3.603, 19.712], [2.59, 1.28, 14.898], [1.382, 7.553, 23.926], [4.736, 1.131, 20.345], [4.772, 5.129, 18.377], [10.16, 2.712, 19.915], [8.393, 7.557, 23.938], [6.632, 5.074, 22.184], [6.684, 4.525, 17.667], [8.381, 0.941, 22.462], [1.382, 6.18, 22.459], [3.107, 7.472, 19.876], [4.876, 2.303, 23.944], [8.437, 6.794, 20.321], [4.888, 7.554, 23.936], [8.382, 4.751, 23.995], [10.132, 5.067, 22.174], [4.888, 6.29, 20.21], [6.638, 8.851, 23.566], [10.128, 3.597, 23.566], [1.384, 9.994, 23.981], [4.467, 0.408, 13.964], [7.907, 1.635, 16.089], [6.606, 7.75, 19.463], [8.569, 9.714, 16.353], [4.979, 0.167, 18.432], [6.584, 7.047, 14.699], [8.413, 0.208, 14.49], [10.111, 1.476, 18.298], [5.502, 6.79, 17.465], [9.872, 7.854, 16.338], [7.965, 8.254, 12.627], [4.118, 9.931, 11.665], [1.623, 8.816, 19.542], [10.405, 6.48, 18.157], [2.776, 9.346, 14.087], [6.366, 9.622, 14.108], [8.327, 1.317, 20.3], [1.329, 10.176, 14.771], [1.422, 3.611, 16.672], [2.994, 3.775, 11.948], [0.137, 1.139, 13.94], [7.005, 6.155, 16.428]]}, "structure_after_r2SCAN": {"cell_angstrom": [10.5, 10.5, 29.0], "elements": "Si O Si O O O O O O Si O O O O Si Si O Si O Si O O O O Si O Si Si O O Si O O Si Si Si O O O Si O Si O O O Si Si Si Si O O O O O O O O O O O Si Si O O Si O O Si O O O O O O O Hf Hf O O Hf O O O Hf O O Hf O Hf O O Hf O Hf O O Hf Hf O O Hf O O Hf O O O O Hf Hf Hf O O O O O Hf O Hf O O O O O O O O Hf Hf O O O Hf Hf Hf O O O O O O Hf Hf O Dy O Dy O Dy O Dy O O Dy O O O O O O O Nb O Dy O Nb", "tags": "0001010000110101000111100111100111110110010100100001100100011101111000111121211111212121212121111122121121212222111221222221121112212212122212221111111111111111111111", "positions_angstrom": [[9.522, 5.212, 6.224], [1.116, 10.161, 7.435], [8.882, 2.516, 6.217], [-0.027, 7.756, 12.16], [2.77, 6.05, 5.392], [6.433, 9.892, 18.499], [8.828, 3.955, 5.44], [6.67, 3.954, 8.79], [2.35, 8.626, 5.51], [1.227, 9.735, 5.845], [10.357, 2.897, 11.931], [8.63, 5.945, 15.61], [7.623, 1.512, 5.95], [4.514, 8.263, 9.88], [9.323, 7.994, 6.164], [3.361, 4.5, 8.98], [2.025, 3.406, 5.129], [4.542, 7.228, 8.675], [2.175, 1.933, 7.18], [2.731, 0.274, 11.101], [8.629, 1.485, 10.341], [2.92, 1.537, 12.054], [0.189, 1.309, 8.932], [5.944, 7.46, 7.856], [6.15, 8.318, 6.476], [2.681, 7.527, 11.662], [8.94, 7.291, 11.808], [9.914, 8.07, 9.248], [2.736, 0.616, 9.505], [8.635, 5.38, 7.592], [1.447, 2.0, 5.723], [6.072, 1.571, 13.341], [6.026, 2.049, 10.664], [6.418, 8.099, 13.376], [8.963, 2.909, 11.093], [0.192, 2.709, 13.557], [1.71, 0.561, 5.002], [4.218, 3.14, 9.229], [5.225, 7.607, 12.376], [3.375, 7.465, 5.96], [9.518, 6.581, 5.382], [6.12, 2.675, 12.17], [7.717, 8.217, 6.056], [4.385, 5.746, 9.262], [3.365, 7.484, 7.585], [2.111, 4.739, 6.105], [1.249, 8.211, 11.29], [8.258, 4.146, 8.567], [6.875, 0.624, 7.116], [3.033, 4.495, 7.401], [9.944, 7.774, 7.67], [4.985, 3.79, 12.346], [1.432, 9.84, 11.39], [5.924, 9.937, 6.569], [8.842, 2.826, 7.815], [9.597, 9.586, 9.712], [4.935, 7.755, 5.505], [0.576, 4.932, 6.604], [10.242, 9.147, 5.476], [0.933, 7.789, 9.756], [9.231, 0.537, 9.136], [5.741, 2.67, 9.201], [5.98, 1.523, 8.109], [8.865, 7.221, 10.17], [4.117, 8.248, 11.433], [8.988, 4.112, 10.01], [8.673, 5.853, 12.434], [1.67, 0.915, 8.332], [10.326, 1.927, 5.845], [8.086, 10.448, 7.962], [1.673, 3.326, 13.83], [2.228, 4.454, 10.094], [7.548, 7.391, 17.429], [0.817, 9.788, 16.535], [0.911, 4.961, 23.746], [2.466, 2.64, 16.07], [7.916, 6.406, 22.216], [9.829, 9.246, 14.32], [2.525, 6.243, 18.043], [0.602, 10.618, 18.387], [0.877, 6.621, 20.196], [0.986, 3.809, 19.377], [6.159, 2.57, 21.74], [9.749, 7.753, 19.621], [0.904, 2.517, 23.684], [4.567, 1.428, 15.908], [2.66, 3.813, 23.322], [0.916, 1.31, 20.1], [6.161, 3.82, 23.327], [8.122, 4.03, 19.555], [4.414, 10.211, 23.743], [7.885, 0.515, 17.742], [9.658, 7.813, 21.725], [5.954, 2.875, 16.209], [7.735, 3.212, 12.197], [2.39, 1.534, 17.873], [8.219, 4.837, 14.034], [2.602, 2.643, 19.688], [6.164, 10.54, 21.93], [7.917, 10.218, 23.741], [0.879, 5.658, 17.042], [2.664, 5.284, 21.931], [0.8, 6.873, 15.64], [6.463, 3.024, 19.727], [9.661, 10.539, 21.919], [3.908, 3.96, 16.558], [2.659, 2.563, 21.735], [3.929, 8.923, 18.901], [4.414, 1.154, 22.221], [9.664, 9.067, 23.309], [0.912, 1.151, 22.208], [9.653, 2.567, 21.729], [9.573, 3.53, 14.359], [6.522, 4.376, 14.971], [6.189, 1.964, 18.056], [7.912, 2.525, 23.692], [4.414, 6.402, 22.219], [9.317, 9.524, 18.541], [2.666, 9.065, 23.313], [6.174, 7.818, 21.734], [2.668, 7.811, 21.73], [2.666, 10.536, 21.922], [4.408, 4.963, 23.751], [4.349, 3.769, 19.444], [2.254, 1.038, 14.921], [0.914, 7.77, 23.678], [4.226, 1.282, 20.081], [4.292, 5.289, 18.105], [9.724, 2.875, 19.662], [7.924, 7.774, 23.691], [6.163, 5.29, 21.937], [6.284, 4.6, 17.55], [7.912, 1.158, 22.214], [0.913, 6.397, 22.212], [2.623, 7.644, 19.625], [4.407, 2.52, 23.696], [7.972, 6.971, 20.106], [4.419, 7.771, 23.689], [7.913, 4.968, 23.748], [9.663, 5.284, 21.927], [4.409, 6.476, 19.95], [6.169, 9.068, 23.319], [9.66, 3.814, 23.318], [0.915, 10.211, 23.733], [4.196, 0.338, 13.921], [7.57, 1.768, 15.942], [6.128, 7.91, 19.254], [8.098, 9.823, 16.186], [4.5, 0.332, 18.165], [6.551, 6.983, 14.529], [8.045, 0.319, 14.334], [9.684, 1.603, 18.071], [5.117, 6.866, 17.16], [9.472, 8.056, 16.241], [7.801, 8.278, 12.48], [4.01, 9.872, 11.667], [1.142, 9.032, 19.427], [9.998, 6.685, 17.977], [2.488, 9.231, 13.956], [6.083, 9.541, 13.999], [7.868, 1.506, 20.055], [1.014, 10.041, 14.642], [0.975, 3.735, 16.521], [2.877, 3.708, 11.991], [-0.136, 1.146, 13.897], [6.728, 6.179, 16.359]]}, "notes_on_the_results": {"known_limit": "Where our DFT code holds a lanthanide's 4f shell in the core, it uses pslibrary's PAW files with an added f projector. That projector was set by agreement with VASP, so a repeat in VASP isn't wholly independent. "}, "run_times": ["melt and quench of 2 cells with the learned potential PET-MAD, 64 runs (166 atoms): 2,020 to 5,031 s each on 4 vCPUs (AMD EPYC, Intel Xeon).", "r²SCAN relaxation in our DFT code, 128 runs (166 atoms): 117 to 952 s each on 16 vCPUs (AMD EPYC, Intel Xeon).", "HSE06 single point in our DFT code, 4 runs (166 atoms): 514 to 1,185 s each on 16 vCPUs (AMD EPYC, Intel Xeon)."]}